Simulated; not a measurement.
{"material": "amorphous SiO₂/largely crystalline HfO₂ with an oxide layer of 75% Ge and 25% Al", "family": "dipole layers between amorphous silica and largely crystalline hafnia", "design": {"dopant": "Ge", "codopant": "Al", "share": 25}, "added_cations_1e14_per_cm2": {"Al": 1.81, "Ge": 5.44}, "method": "Learned potentials made this structure. NEP89 quenched the two films, and PET-MAD relaxed them, and then, with every mass set to 25 u, melted the middle of the stack at 5000 K, held it at 3200 K for 4.5 ps, cooled it to 1400 K in 9 ps and then to 100 K, and relaxed it. r²SCAN at 500 eV (PAW, Γ point, dipole correction) then relaxed it for up to 12 steps, towards 0.12 eV/Å. Atoms tagged 0 stayed where the potentials put them, and those tagged 2 moved as one body. The undoped stacks' and crystalline oxides' values were calculated beforehand in the DFT code, with the same PAW files. A threshold shift is the vacuum step of a blank, which is the same stack with a layer of HfO₂, less this stack's.", "check_against_measurements": "This method missed its check: for six elements, differences between mean shifts were 0.32 V off, where 0.25 was allowed and predicting no change gives 0.44. That supports a large change's direction, and not its size. The other quantities are unchecked. Measured with Al alone, in other stacks: +40 mV for each 10¹⁴/cm² (Suarez-Segovia et al., IEEE Electron Device Letters), and +0.12 V for 0.56 nm of its oxide (Zheng et al., IEEE Transactions on Electron Devices, 2022). No measured shift was compared for Ge.", "limits": "There is no silicon channel, gate metal or fixed charge, and the layer was put at the interface by hand. The potentials have no explicit long-range electrostatics. PET-MAD's energies favour large dipoles more than r²SCAN's do, so it probably exaggerates differences between layers. The slab's free faces can set its gap. The melt's height is fixed by an assumed volume for each oxide, which the added thickness mostly repeats.", "note": "This is one small glass. Its step scatters from glass to glass by 0.6 to 1.2 V, depending on the layer, so only the mean of many is a prediction. A state's shares are as the DFT code divides it among the atoms, and another division would give other shares.", "zero_of_the_shifts": "The blank only adds HfO₂ to HfO₂, which should shift nothing, yet its vacuum step lies 0.26 ± 0.05 V from that of the stack with no layer, for an unknown cause. So the zero of these shifts is unsure by about that much, and those from the blank were mostly more negative than the measured ones.", "threshold_shift_of_all_cells_V": {"mean": 0.017, "standard_error": 0.077, "cells": 126, "mean_from_the_stack_with_no_layer": 0.277}, "r2SCAN": {"vacuum_step_hafnia_less_silica_eV": -2.696, "slab_gap_eV": 3.762, "highest_filled_state_shares": {"O": 0.96, "Si": 0.02, "Hf": 0.0, "Ge": 0.01, "Al": 0.01}, "lowest_empty_state_shares": {"O": 0.41, "Si": 0.0, "Hf": 0.56, "Ge": 0.02, "Al": 0.0}, "threshold_shift_V": 0.8, "largest_force_left_eV_per_angstrom": 0.108, "dopants": {"Al": {"effective_coordination_number": 4.35, "oxygen_bond_angstrom": 1.81, "share_of_its_oxygens_on_Si": 0.22, "share_of_its_oxygens_on_Hf": 0.67}, "Ge": {"effective_coordination_number": 4.09, "oxygen_bond_angstrom": 1.778, "share_of_its_oxygens_on_Si": 0.32, "share_of_its_oxygens_on_Hf": 0.55}}, "Si_O_Si_bridges": 42, "oxygens_on_one_Si": 13, "O_O_bonds": 0}, "structure_from_the_learned_potentials": {"cell_angstrom": [10.5, 10.5, 29.0], "elements": "O O O O Si Si O Si Si Si Si O O Si O O O O Si O O O Si O O O Si Si O Si Si Si Si O O O O Si O O O Si O Si O O O O Si O O O O O O Si Si O Si O O O O O Si O O O O Si O O Hf O O O O O O O O O O O O O O Hf O Hf O Hf O O Hf O O O O O Hf Hf O Hf O O O O O Hf O Hf Hf Hf O Hf O Hf O Hf O O O O O O Hf Hf Hf O Hf O O O Hf Hf Hf O O O O Hf Hf O Ge O O O Al O Ge O O O Ge O O Ge Ge O O Ge O O O O Al", "tags": "11100110101111110100100100100100010101110111101110000011010011101010010111211112112221122211221212112121222222211222121212121112221211212112111211111111111111111111111", "positions_angstrom": [[0.931, 3.782, 14.48], [1.577, 5.45, 11.13], [1.31, 2.878, 10.332], [1.158, 9.436, 7.295], [10.282, 9.322, 8.101], [6.579, 6.796, 12.368], [2.232, 2.059, 12.632], [3.871, 9.848, 6.609], [10.04, 4.388, 13.756], [7.702, 5.45, 6.56], [3.777, 0.218, 9.501], [3.79, 6.9, 10.566], [10.444, 8.368, 12.249], [9.559, 7.301, 13.141], [3.703, 9.537, 12.997], [7.95, 3.936, 10.309], [6.388, 6.367, 6.361], [0.285, 0.575, 11.613], [8.786, 3.986, 8.954], [4.925, 8.612, 6.439], [10.251, 4.587, 9.284], [4.45, 1.598, 8.93], [5.206, 7.167, 7.122], [8.466, 9.783, 11.681], [5.641, 7.363, 8.687], [8.546, 9.056, 5.521], [2.998, 6.01, 11.695], [4.771, 2.083, 7.417], [7.656, 3.997, 5.826], [1.24, 4.438, 9.881], [1.164, 9.407, 5.683], [3.706, 4.853, 8.017], [9.131, 0.048, 5.924], [4.862, 4.909, 9.146], [3.899, 6.18, 7.082], [9.287, 3.613, 12.55], [9.299, 10.493, 7.554], [7.916, 3.243, 11.747], [6.03, 0.266, 12.391], [5.819, 8.214, 12.384], [9.624, 7.906, 7.64], [10.06, 9.653, 11.292], [2.01, 8.625, 15.174], [7.613, 0.518, 12.263], [4.686, 9.798, 10.48], [0.422, 7.996, 5.275], [2.479, 0.593, 10.349], [6.312, 6.122, 10.93], [5.161, 6.342, 9.851], [3.931, 3.467, 7.186], [6.352, 2.299, 7.285], [4.395, 0.877, 6.374], [0.125, 0.099, 5.218], [2.744, 9.601, 5.424], [10.374, 5.91, 13.287], [1.573, 1.561, 11.284], [9.46, 7.758, 6.005], [8.164, 6.943, 12.408], [7.792, 2.586, 6.632], [8.871, 6.288, 5.785], [3.931, 4.693, 11.884], [6.528, 3.44, 12.567], [5.904, 5.871, 13.535], [8.246, 1.367, 5.642], [5.021, 9.566, 12.038], [8.867, 2.793, 7.843], [1.455, 3.076, 17.366], [2.251, 5.004, 8.716], [7.91, 5.144, 8.166], [9.038, 7.616, 16.237], [3.472, 9.816, 8.197], [10.349, 9.331, 9.719], [2.003, 3.946, 19.174], [3.39, 7.459, 17.7], [1.478, 9.464, 23.78], [5.656, 6.154, 19.907], [9.037, 3.478, 17.685], [7.86, 10.256, 16.055], [5.626, 5.696, 16.954], [6.721, 5.966, 23.782], [3.333, 9.425, 19.984], [0.39, 5.096, 18.652], [1.793, 7.714, 21.963], [9.536, 9.469, 23.73], [9.532, 5.973, 23.737], [0.579, 0.332, 17.989], [0.389, 2.697, 19.838], [5.573, 0.716, 23.351], [4.323, 4.224, 21.77], [8.165, 5.97, 22.26], [5.774, 8.134, 18.446], [4.145, 7.468, 19.606], [4.323, 0.717, 21.765], [7.048, 4.218, 21.967], [6.977, 6.45, 18.297], [7.048, 0.718, 21.966], [2.971, 5.85, 20.132], [4.279, 5.976, 23.728], [8.538, 6.076, 20.129], [7.985, 1.073, 13.761], [5.577, 4.218, 23.354], [4.346, 0.824, 19.446], [7.047, 7.718, 21.969], [5.065, 4.211, 19.762], [1.796, 0.716, 21.963], [9.575, 0.718, 21.776], [9.535, 2.468, 23.731], [6.722, 9.468, 23.782], [1.793, 4.22, 21.957], [2.911, 9.466, 22.246], [4.28, 9.469, 23.72], [9.901, 0.907, 19.77], [10.43, 4.279, 16.518], [0.33, 0.716, 23.358], [9.574, 4.22, 21.778], [5.572, 7.717, 23.355], [0.563, 9.752, 20.234], [0.331, 4.217, 23.358], [10.034, 8.922, 16.615], [0.328, 7.715, 23.361], [10.467, 1.3, 15.832], [1.477, 5.963, 23.781], [8.539, 9.441, 20.108], [1.478, 2.47, 23.774], [2.574, 5.849, 15.989], [3.158, 2.459, 20.14], [7.202, 2.283, 18.125], [2.913, 5.968, 22.249], [8.163, 9.468, 22.259], [4.28, 2.469, 23.719], [9.28, 4.199, 19.6], [6.722, 2.468, 23.778], [6.832, 2.364, 16.183], [5.796, 0.321, 18.066], [8.165, 2.468, 22.257], [9.805, 8.004, 19.724], [2.912, 2.469, 22.244], [5.722, 2.306, 19.592], [8.348, 2.39, 20.128], [9.575, 7.715, 21.776], [1.131, 8.115, 18.55], [1.481, 7.463, 16.663], [6.083, 9.264, 16.687], [4.322, 7.716, 21.767], [3.311, 8.238, 14.081], [8.874, 7.267, 18.041], [7.361, 7.661, 16.37], [9.092, 4.35, 15.071], [2.507, 2.773, 14.18], [7.963, 1.706, 11.266], [1.627, 1.383, 16.785], [10.29, 6.386, 16.286], [2.868, 6.858, 13.083], [2.641, 1.538, 15.429], [4.176, 6.401, 16.415], [3.796, 4.195, 18.321], [6.999, 4.329, 18.786], [9.535, 0.126, 16.71], [5.115, 4.328, 13.132], [2.884, 0.515, 18.061], [8.665, 0.834, 18.13], [6.892, 1.017, 15.104], [4.112, 3.581, 14.307], [4.609, 7.824, 15.335], [9.132, 7.845, 14.592], [5.506, 10.463, 15.188], [1.782, 9.751, 18.946]]}, "structure_after_r2SCAN": {"cell_angstrom": [10.5, 10.5, 29.0], "elements": "O O O O Si Si O Si Si Si Si O O Si O O O O Si O O O Si O O O Si Si O Si Si Si Si O O O O Si O O O Si O Si O O O O Si O O O O O O Si Si O Si O O O O O Si O O O O Si O O Hf O O O O O O O O O O O O O O Hf O Hf O Hf O O Hf O O O O O Hf Hf O Hf O O O O O Hf O Hf Hf Hf O Hf O Hf O Hf O O O O O O Hf Hf Hf O Hf O O O Hf Hf Hf O O O O Hf Hf O Ge O O O Al O Ge O O O Ge O O Ge Ge O O Ge O O O O Al", "tags": "11100110101111110100100100100100010101110111101110000011010011101010010111211112112221122211221212112121222222211222121212121112221211212112111211111111111111111111111", "positions_angstrom": [[1.133, 3.734, 14.421], [1.69, 5.361, 11.162], [1.382, 2.83, 10.322], [1.158, 9.436, 7.295], [10.282, 9.322, 8.101], [6.732, 6.777, 12.31], [2.409, 2.037, 12.592], [3.871, 9.848, 6.609], [10.238, 4.342, 13.696], [7.702, 5.45, 6.56], [3.84, 0.194, 9.494], [3.875, 6.874, 10.608], [10.595, 8.311, 12.191], [9.726, 7.248, 13.092], [3.891, 9.48, 12.976], [7.949, 3.915, 10.307], [6.388, 6.367, 6.361], [0.404, 0.544, 11.663], [8.786, 3.986, 8.954], [4.925, 8.612, 6.439], [10.265, 4.541, 9.341], [4.45, 1.598, 8.93], [5.206, 7.167, 7.122], [8.604, 9.753, 11.748], [5.641, 7.363, 8.687], [8.546, 9.056, 5.521], [3.11, 5.941, 11.71], [4.771, 2.083, 7.417], [7.656, 3.997, 5.826], [1.278, 4.396, 9.89], [1.164, 9.407, 5.683], [3.706, 4.853, 8.017], [9.131, 0.048, 5.924], [4.873, 4.902, 9.142], [3.899, 6.18, 7.082], [9.465, 3.611, 12.478], [9.299, 10.493, 7.554], [8.058, 3.227, 11.739], [6.176, 0.276, 12.378], [6.038, 8.227, 12.318], [9.624, 7.906, 7.64], [10.18, 9.633, 11.3], [2.224, 8.577, 15.178], [7.763, 0.514, 12.269], [4.819, 9.813, 10.45], [0.422, 7.996, 5.275], [2.555, 0.518, 10.375], [6.415, 6.106, 10.884], [5.22, 6.323, 9.845], [3.931, 3.467, 7.186], [6.352, 2.299, 7.285], [4.395, 0.877, 6.374], [0.125, 0.099, 5.218], [2.744, 9.601, 5.424], [10.563, 5.874, 13.274], [1.68, 1.527, 11.282], [9.46, 7.758, 6.005], [8.324, 6.854, 12.388], [7.792, 2.586, 6.632], [8.871, 6.288, 5.785], [4.077, 4.641, 11.878], [6.714, 3.418, 12.629], [6.032, 5.879, 13.488], [8.246, 1.367, 5.642], [5.193, 9.558, 11.994], [8.867, 2.793, 7.843], [1.699, 3.028, 17.304], [2.251, 5.004, 8.716], [7.91, 5.144, 8.166], [9.259, 7.572, 16.183], [3.472, 9.816, 8.197], [10.385, 9.356, 9.715], [2.273, 3.892, 19.096], [3.605, 7.334, 17.673], [1.763, 9.421, 23.743], [5.908, 6.115, 19.845], [9.292, 3.441, 17.658], [8.063, 10.23, 16.007], [5.856, 5.651, 16.868], [7.005, 5.923, 23.746], [3.585, 9.376, 19.942], [0.666, 5.067, 18.609], [2.077, 7.671, 21.926], [9.821, 9.426, 23.694], [9.817, 5.93, 23.701], [0.826, 0.28, 17.935], [0.667, 2.653, 19.79], [5.858, 0.674, 23.315], [4.608, 4.181, 21.733], [8.45, 5.927, 22.224], [5.986, 8.076, 18.369], [4.393, 7.421, 19.554], [4.608, 0.674, 21.728], [7.333, 4.176, 21.93], [7.188, 6.39, 18.206], [7.332, 0.675, 21.93], [3.249, 5.78, 20.097], [4.564, 5.933, 23.691], [8.833, 6.034, 20.107], [8.142, 1.096, 13.755], [5.862, 4.175, 23.318], [4.603, 0.777, 19.396], [7.332, 7.675, 21.933], [5.313, 4.165, 19.721], [2.081, 0.674, 21.926], [9.86, 0.675, 21.74], [9.819, 2.425, 23.695], [7.006, 9.425, 23.746], [2.078, 4.177, 21.92], [3.196, 9.423, 22.21], [4.564, 9.426, 23.683], [10.168, 0.868, 19.721], [10.66, 4.216, 16.441], [0.615, 0.673, 23.321], [9.859, 4.177, 21.741], [5.857, 7.674, 23.319], [0.82, 9.719, 20.196], [0.616, 4.174, 23.322], [10.238, 8.881, 16.587], [0.613, 7.672, 23.324], [10.679, 1.276, 15.801], [1.762, 5.92, 23.744], [8.794, 9.395, 20.069], [1.762, 2.427, 23.737], [2.764, 5.779, 15.934], [3.435, 2.443, 20.105], [7.463, 2.258, 18.113], [3.198, 5.925, 22.213], [8.448, 9.425, 22.222], [4.565, 2.426, 23.682], [9.572, 4.169, 19.555], [7.006, 2.425, 23.742], [7.029, 2.335, 16.195], [6.023, 0.238, 18.046], [8.45, 2.425, 22.221], [10.045, 7.955, 19.674], [3.197, 2.426, 22.208], [5.978, 2.255, 19.563], [8.624, 2.355, 20.093], [9.86, 7.672, 21.74], [1.373, 8.073, 18.514], [1.692, 7.386, 16.634], [6.288, 9.208, 16.615], [4.607, 7.673, 21.73], [3.505, 8.183, 14.057], [9.095, 7.216, 17.999], [7.586, 7.614, 16.315], [9.304, 4.272, 15.023], [2.715, 2.731, 14.132], [8.14, 1.688, 11.266], [1.853, 1.329, 16.728], [10.49, 6.327, 16.235], [3.018, 6.784, 13.113], [2.857, 1.476, 15.366], [4.38, 6.319, 16.35], [4.072, 4.133, 18.254], [7.236, 4.291, 18.742], [9.741, 0.085, 16.654], [5.28, 4.314, 13.113], [3.126, 0.488, 18.03], [8.909, 0.79, 18.095], [7.066, 1.009, 15.1], [4.3, 3.558, 14.305], [4.808, 7.788, 15.314], [9.344, 7.82, 14.546], [5.69, 10.449, 15.175], [2.029, 9.71, 18.904]]}, "run_times": ["melt and quench of 2 cells with the learned potential PET-MAD, 64 runs (167 atoms): 1,915 to 5,042 s each on 4 vCPUs (AMD EPYC, Intel Xeon).", "r²SCAN relaxation, 128 runs (167 atoms): 102 to 1,306 s each on 16 vCPUs (AMD EPYC, Intel Xeon).", "HSE06 single point, 4 runs (167 atoms): 376 to 426 s each on 16 vCPUs (AMD EPYC)."]}